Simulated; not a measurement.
{"formula": "Ba2PdF6", "space_group": "Cmce", "property": "core-level shift in X-ray photoemission", "of": {"line": "Ba 3d", "reference": "barium, in space group 229"}, "method": {"name": "r²SCAN without spin–orbit coupling, with a core electron taken out of one atom in a supercell of 72 atoms, and the valence electrons relaxed (ΔSCF). Our own script subtracts the reference crystal's result", "program": "VASP 6.6.1, with our DFT code and pydefect 0.10.1 for a charged supercell's images", "known_error": "Our only tests on halides were five lines of Cl, Br and I, whose shifts lay from 0.3 eV below rough measured ones to 1.7 above them, and in oxides with a gap most shifts were about 1 eV too high."}, "notes": ["The hole leaves the supercell charged. The screening part includes a correction of +0.62 eV for its periodic images, with the electrons' permittivity of 2.4 to 2.5 that our DFT code gives in r²SCAN.", "Counted from the valence band's top, as the known error's measurements of such crystals are too, a shift tells as much of that top as of the atom's charge. Counted from the Fermi level, as most spectra are, the line would lie higher by up to that top's real distance from the conduction band. The top is r²SCAN's, whose error differs between kinds of state, so a small shift between two crystals with unlike tops may be the functional's.", "A positive shift is a higher binding energy than the reference's. The initial-state part is from the level's depth in the ground state, and the screening part is positive where the hole is screened less well than in the reference. Satellites, vibrations and surfaces are left out.", "The level's depth is from the crystal's own cell, and the screening part from two runs of the supercell with the same settings, with the hole and without. There the hole's atom is a species of its own, and the others may have softer PAW files.", "The reference was calculated at its measured structure.", "The remaining notes are on the crystal's structure and ground state.", "In our tests on compounds of Rh, Ir, Pd, Pt or Au with oxygen or a halogen, the gap in r²SCAN was typically 30 to 50% narrower than HSE06's, which may itself be too wide."], "values": {"binding_energy_from_the_valence_band_top_eV": 778.96, "binding_energy_shift_eV": -1.54, "initial_state_part_eV": -4.27, "screening_part_eV": 2.73, "counted_from": "the valence band's top", "reference_counted_from": "the Fermi level"}, "structure": {"cell": {"a": 17.09, "b": 6.199, "c": 6.193}, "sites": [["Ba", "8d", 0.3396, 0, 0], ["Pd", "4a", 0, 0, 0], ["F", "8e", 0.25, 0.244, 0.25], ["F", "16g", 0.0825, 0.1581, 0.8416]], "relaxed_in": "r²SCAN", "starting_structure": "a measured one from the Crystallography Open Database"}, "ground_state": {"method": "r²SCAN", "program": "our DFT code", "energy_above_hull_meV_per_atom": 0, "magnetic_order": "none"}, "run_times": {"this_property": ["Our DFT code, r²SCAN DFPT permittivity and Born charges with their ground state (18 atoms, 75 k-points, further k-points of its own for the field's response): 9 s on 16 vCPUs (AMD EPYC).", "pydefect, image-charge correction: 2 s on 4 vCPUs (AMD EPYC).", "Its runs, timed or not, include those on its reference."]}}